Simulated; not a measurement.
{"formula": "AgZnInSe3", "space_group": "Cm", "property": "band gap", "method": {"name": "HSE06, without phonons or spin–orbit coupling, but for the values that name the coupling", "program": "dft", "known_error": "In our tests on 80 compounds of Cu or Ag, HSE06 missed the measured gap by 0.35 eV on average, and was usually too narrow."}, "notes": ["Coordinates of k are in the reciprocal axes of the conventional cell."], "values": {"band_gap_eV": 0.95, "gap_type": "direct", "valence_top_at": "Γ", "conduction_bottom_at": "Γ", "least_direct_gap_eV": 0.95, "band_gap_with_spin_orbit_eV": 0.95}, "structure": {"cell": {"a": 13.861, "b": 4.129, "c": 5.99, "beta": 115.62}, "sites": [["Ag", "2a", 0, 0, 0], ["Zn", "2a", 0.3406, 0, 0.347], ["In", "2a", 0.6694, 0, 0.663], ["Se", "2a", 0.1791, 0, 0.9427], ["Se", "2a", 0.4958, 0, 0.2662], ["Se", "2a", 0.8342, 0, 0.5643]], "relaxed_in": "r²SCAN+rVV10", "starting_structure": "a calculated one, made by putting other elements into a structure from the Materials Project or the Crystallography Open Database and relaxing it with the learned potential PET-OMat"}, "ground_state": {"method": "r²SCAN+rVV10", "program": "dft", "energy_above_hull_meV_per_atom": 18, "band_gap_eV": 0.37, "magnetic_order": "none"}, "notes_on_the_results": {"notes": ["The valence bands are as high at the zone-boundary point k = (1, 0, 0), to within 0.01 eV.", "Spin–orbit coupling doesn't change the gap in r²SCAN on this structure, and so is taken not to change HSE06's."]}, "run_times": {"this_property": ["HSE06 single point with band energies (6 atoms, 135 k-points, bands at 1 k-point): 2.2 min on 16 vCPUs (Intel Xeon).", "HSE06 single point (6 atoms, 135 k-points): 61 s on 16 vCPUs (AMD EPYC).", "r²SCAN single point, 2 runs (6 atoms): 5 s (64 k-points) and 11 s (243 k-points) on 4 vCPUs (AMD EPYC).", "r²SCAN single point with band energies (6 atoms, 144 k-points, bands at 283 k-points): 11 s on 16 vCPUs (AMD EPYC).", "r²SCAN single point with band energies (6 atoms, 144 k-points, bands at 10 k-points): 20 s on 4 vCPUs (AMD EPYC).", "r²SCAN+SOC single point with band energies (6 atoms, 120 k-points, with a search for the band edges): 68 s on 16 vCPUs (AMD EPYC).", "Together these used 75 vCPU-minutes.", "Of these, the runs added for a study of the band edges with spin–orbit coupling used 23 vCPU-minutes."]}}